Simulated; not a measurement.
{"formula": "Cu2HgSiSe3S", "space_group": "Cm", "property": "surface energy and band edges", "of": {"face": "(0 1 0)", "termination": "Cu, with Se at 0.12 Å beneath it as cut"}, "method": {"name": "r²SCAN on a slab, with HSE06 for the band edges that are marked so", "program": "dft", "known_error": "In our tests on ten faces, ionisation energies were on average 0.4 eV off in HSE06 and 0.8 in r²SCAN, and up to 1.1 and 1.7 too low (MgO), and seven faces' affinities 0.3 and 0.4 eV off on average, and up to 0.9 and 1.2; the surface energy is untested."}, "notes": ["The cut breaks 9.3 Cu–Se (2.42 to 2.44 Å) and 4.6 Hg–Se (2.66 Å) bonds per nm², for the two new faces together.", "The slab is bare and stoichiometric. A learned potential (PET-OMat) chose its cut and starting positions, from which r²SCAN relaxed it, with its middle held. A reconstruction may have been missed.", "The values leave out spin–orbit coupling.", "The remaining notes are on the crystal's structure and ground state.", "r²SCAN puts Cu's and Ag's filled d levels too high, so such a compound's gap is typically 0.6 to 1.1 eV too narrow, and can close."], "caution": "Some of these results are doubtful; see the notes after them.", "structure": {"cell": {"a": 8.026, "b": 8.051, "c": 6.669, "beta": 126.51}, "sites": [["Cu", "4b", 0, 0.2351, 0], ["Hg", "2a", 0.501, 0, 0.4883], ["Si", "2a", 1.0006, 0, 0.4774], ["Se", "2a", 0.6435, 0, 0.2122], ["Se", "4b", 0.1289, 0.2204, 0.7511], ["S", "2a", 0.0912, 0, 0.2314]], "relaxed_in": "r²SCAN", "starting_structure": "a calculated one from the Open Quantum Materials Database", "slab": {"atoms": 40, "thickness_A": 20.1, "surface_cell": {"a": 6.67, "b": 6.72, "gamma": 106.4}}}, "values": {"surface_energy_J_per_m2": 0.46, "ionisation_energy_eV": 5.39, "electron_affinity_eV": 5.03, "ionisation_energy_hse06_eV": 5.95, "electron_affinity_hse06_eV": 4.87, "gap_at_face_eV": 0.37, "tensile_surface_stress_averaged_over_directions_N_per_m": 0.1, "outer_atoms_move_out_from_slab_middle_A": {"Cu": -0.82}}, "ground_state": {"method": "r²SCAN", "program": "dft", "energy_above_hull_meV_per_atom": 11, "magnetic_order": "none"}, "notes_on_the_results": {"notes": ["Relaxing moves Cu atoms by up to 1.1 Å, so the values are of a face that has rearranged, and may no longer end as it was cut."]}, "run_times": {"this_property": ["The learned potential PET-OMat, first guess at the structure, which DFT may not use (8 atoms): 11 s on 4 vCPUs (AMD EPYC).", "The learned potential PET-OMat, screening and relaxations of candidate slabs, 4 runs (at most 128 atoms): from 55 s (1 face) to 3.0 min (13 faces) on 16 vCPUs, summing to 5.9 min.", "r²SCAN single point, 23 runs: from 22 s (16 atoms, 105 k-points) to 6.1 min (64 atoms, 54 k-points, cell with vacuum) on 16 vCPUs (AMD EPYC), summing to 41 min.", "r²SCAN single point, 5 runs: from 21 s (8 atoms, 175 k-points) to 54 s (24 atoms, 9 k-points, cell with vacuum) on 4 vCPUs (AMD EPYC), summing to 2.8 min.", "r²SCAN relaxation in a fixed cell, 6 runs (cell with vacuum): from 40 s (24 atoms, 16 k-points, 5 steps) to 3.2 min (64 atoms, 12 k-points, 6 steps) on 16 vCPUs (AMD EPYC), summing to 12 min.", "r²SCAN single point with band energies, 3 runs (cell with vacuum): from 95 s (40 atoms, 25 k-points, bands at 20 k-points) to 3.5 min (64 atoms, 15 k-points, bands at 17 k-points) on 16 vCPUs (AMD EPYC), summing to 8.7 min.", "r²SCAN single point with band energies, 2 runs (8 atoms, bands at 1 k-point): 15 s (100 k-points) and 21 s (5×5×5 k-mesh) on 4 vCPUs (AMD EPYC).", "HSE06 single point with band energies (8 atoms, 100 k-points, bands at 3 k-points): 53 s on 16 vCPUs (AMD EPYC).", "HSE06 single point, 3 runs (cell with vacuum): from 8.7 min (24 atoms, 9 k-points) to 2.2 h (48 atoms, 6 k-points) on 16 vCPUs (AMD EPYC), summing to 4.2 h.", "Together these used 86 vCPU-hours.", "These runs were for 6 cuts of its faces together."]}}